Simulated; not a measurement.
{"what": "One Cl atom of 25 eV hits a rearranged form of amorphous Si₃N₄ with F and NH, along the normal, as an ion from a plasma would", "aimed_at": "a point 0.1 Å from the highest Si atom", "series": "Other records change one of the energy, the projectile, the angle, the aim and the surface.", "method": "Born–Oppenheimer dynamics on r²SCAN forces from plane-wave PAW DFT in VASP, at a cutoff of 400 eV, with the PAW files Si_GW, N_GW_new, H_GW, F_GW_new and Cl_h, the Γ point, Gaussian smearing of 0.08 eV and no dipole correction. Our script moved the atoms by velocity Verlet, with a varying time step. The slab was relaxed in r²SCAN, to forces of 0.02 eV/Å, and starts at rest, with no thermal or zero-point motion. The Cl arrives as a neutral atom with 25 eV far from the surface, and stands for an ion that has been neutralised on its way in. It starts spin-polarised, and the total spin is free to change. The atoms at the slab's back are on weak springs, with friction and a mass of at least 16 daltons, so that they take up the shock as a deep solid would. Atoms over 6.1 Å to the side of the first contact have a weaker friction, which takes up what would have spread sideways, unless the projectile has touched them or they're off their sites. Spin-polarised states are tried as atoms come loose. They're also tried every 70 steps while a bond is broken. From 100 fs on, up to 32 more trials come every four steps while a recoil of B, C, N, O, S, Se, Mo or W that has been torn from its bonds has no moment, or has come back with a high spin (when a lower one is tried), and up to 20 of them every ten steps while a bond is broken and there's no spin. A torn recoil counts as loose. If a trial's state is lower, and the atom or group that gains the moment is loose, that gets the difference back as motion, having been pulled back by too high a state. Otherwise the difference is lost. Whatever comes clear of the slab is taken out of the cell, and its energy is corrected for the rest of its way by calculating it and the slab apart. The run ends 60 fs after the last atom had 1 eV or was on its way out, or at a limit of time or steps. It goes on for up to 510 fs after the hardest collision while a halogen, or a projectile heavier than He, is driven in and most of the energy is potential, since it may then rebound. If a bond has changed, an atom other than H is over 2 Å from its place, or the slab has gained or lost an atom, it's then relaxed with its back held, which is a sudden quench.", "surface": "The slab was cut from a glass that learned NEP potentials quenched from the melt, and that r²SCAN+rVV10 relaxed to zero stress. Its lower part is held, and the cut bonds there are capped with H. The learned PET-MAD-S 1.6 annealed both the glass and the slab's top, and r²SCAN+rVV10 then chose among several forms. This is one patch of 1.2 nm² of one glass, whose sites differ from each other and from other patches'. Its top has tetrahedra that share an edge, which may be unusually reactive. All that, and any count in its name, describes the surface as it was first made. A further search with nothing added, on learned potentials and then in DFT, found a rearranged form, which is the start here. Its energy against the first, in eV a cell, is -0.44 in r²SCAN+rVV10, -0.82 in RPBE and -0.46 in rev-vdW-DF2. Back bonds broken: 2 Si–N. New ones: 2 Si–N. Pairs of tetrahedra that share an edge, which may be unusually reactive: 6, against 5 at first. A real surface needn't have this form. For this impact it was repeated sideways, to 2 times the area. The cell is Si₆₂N₈₂F₁₀H₃₆, over 233 Å², and 8.8 Å thick. Here only 54 atoms count as its back, and the rest are free.", "known_errors": "This is one trajectory, and no yield or mean. The first collision changes smoothly with the aim and the energy, but what leaves and what damage stays can change wholly with a shift of a few tenths of an Å, as a real surface's vibrations would bring. The surface is undamaged, where one under a plasma is soon disordered. The electrons stay in their ground state, so an ion's neutralisation energy and any heating of the electrons are left out. Along the part of its path that lies no more than 1 Å outside the slab, Lindhard and Scharff's formula puts the projectile's loss to them at 1.4 eV (5% of its energy), which is only a rough guide for so slow an atom, and ignores the slab's gap, which should lessen it. The usual cells' sizes and frictions were tested with the learned potential NEP89 and a ZBL repulsion, on 780 impacts of Ar at 25 to 75 eV on 13 surfaces, against cells of about 800 to 1,500 atoms, which for the amorphous ones were wider but no deeper. The projectile's fate was the same in 97%, and the energy that it kept differed by a mean 0.4% of the impact's. Where either cell lost an atom off its top, both lost as many in about 70%. The counts of broken bonds differed by 28% of their mean. This sort of impact hasn't been checked against measurements.", "depths": "Depths count down from the host's top, which is the highest atom of its own elements in the slab at rest, outside any loose molecule, and are negative above that. Bonds are judged by distance.", "first_atoms_near_the_line_of_flight_in_r²SCAN": [{"atom": "F", "depth_Å": -0.63, "off_the_line_by_Å": 0.69, "bonded_to": "1 Si", "its_shortest_bond_Å": 1.59, "Bader_charge_e": -0.84}, {"atom": "Si", "depth_Å": 0.82, "off_the_line_by_Å": 0.1, "bonded_to": "3 N and 1 F", "its_shortest_bond_Å": 1.59, "Bader_charge_e": 3.11}, {"atom": "N", "depth_Å": 0.68, "off_the_line_by_Å": 1.72, "bonded_to": "3 Si", "its_shortest_bond_Å": 1.72, "Bader_charge_e": -2.3}, {"atom": "N", "depth_Å": 1.51, "off_the_line_by_Å": 1.53, "bonded_to": "3 Si", "its_shortest_bond_Å": 1.74, "Bader_charge_e": -2.3}], "outcome_in_r²SCAN": "The Cl stays, and once relaxed lies 1.1 Å above the host's top, bonded to 1 Si (2.03 Å). Nothing leaves within 350 fs. Once relaxed, atoms of the slab that have moved by over 1 Å: 2 F (the deepest began 0.7 Å beneath the host's top), of which 1 took a like atom's place. The furthest move is 3.25 Å. Bonds between its remaining atoms that are broken: 2 Si–F and 1 N–H. New ones: 1 Si–F and 1 F–H (0.98 to 1.60 Å). Still in the cell, but no longer within a bond's length of the slab: HF.", "the_trajectory_in_r²SCAN": {"fs": 350, "steps": 301, "the_projectile's_greatest_depth_Å": -0.24, "its_closest_approaches_Å": {"F": 1.43, "H": 2.91, "N": 1.83, "Si": 1.87}, "greatest_kinetic_energy_of_one_of_the_slab's_atoms_eV": {"Si": {"in_the_trajectory": 1.21, "from_a_head-on_collision_of_two_free_atoms": 24.66}, "N": {"in_the_trajectory": 1.31, "from_a_head-on_collision_of_two_free_atoms": 20.3}, "F": {"in_the_trajectory": 12.5, "from_a_head-on_collision_of_two_free_atoms": 22.72}, "H": {"in_the_trajectory": 0.24, "from_a_head-on_collision_of_two_free_atoms": 2.69}}, "where_the_energy_is_at_the_end_eV": {"the_motion_of_all_that_left": 0.0, "the_motion_of_all_that_stayed": 6.64, "potential_energy": 8.45, "taken_up_by_friction": 10.09, "lost_by_the_total's_error": -0.18}, "some_steps": {"columns": ["fs", "the projectile's depth, Å", "its kinetic energy, eV", "its nearest atom, Å", "the slab's kinetic energy, eV", "the potential energy, eV"], "rows": [[0.8, -3.81, 25.1, "F 3.25", 0.0, -0.1], [6.2, -3.18, 25.08, "F 2.64", 0.0, -0.08], [11.6, -2.55, 24.47, "F 2.04", 0.01, 0.51], [17.0, -1.94, 19.49, "F 1.55", 0.64, 4.87], [20.4, -1.63, 13.91, "F 1.43", 3.4, 7.71], [24.3, -1.33, 9.96, "F 1.58", 9.38, 5.66], [33.4, -0.81, 7.42, "Si 1.94", 13.01, 4.58], [45.6, -0.36, 3.19, "N 1.83", 11.67, 10.12], [117.6, -1.05, 1.02, "N 2.74", 7.65, 15.06], [188.4, -1.49, 2.19, "Si 2.46", 8.83, 10.19], [251.7, -0.63, 2.04, "Si 2.12", 8.53, 8.25], [339.4, -0.97, 0.8, "Si 2.00", 6.35, 8.35]]}}, "the_hardest_collision": {"about": "The step with the greatest force on the projectile, before anything had left. Its potential energy counts from the slab at rest and the projectile far away, and is a single point in each method on r²SCAN's structures.", "fs": 20.4, "depth_Å": -1.63, "nearest_atom": "F", "distance_Å": 1.43, "r²SCAN_force_eV_per_Å": 24.9, "the_projectile's_kinetic_energy_eV": 13.91, "potential_energy_eV": {"r²SCAN": 7.71, "r²SCAN+rVV10": 7.59, "PBEsol": 7.11, "RPBE": 8.0}, "the_methods'_spread": "0.89 eV, which is 4% of the impact's energy"}, "afterwards": {"about": "The slab was relaxed in r²SCAN to forces of 0.06 eV/Å, which can leave a few tenths of an eV of strain. The lasting energy is that of this slab over the untouched slab's and the free projectile's. The other methods' are single points on r²SCAN's structures.", "lasting_energy_eV (negative is downhill)": {"r²SCAN": 0.55, "r²SCAN+rVV10": 0.41, "PBEsol": 0.18, "RPBE": 0.54}, "methods_on_its_sign": "too near zero to tell", "starting_places_with_no_like_atom_within_1_Å": "1 F", "net_moment_before_and_after_μB": [0.0, 1.0], "the_projectile's_place": "-0.70 0.52 1.05", "the_furthest_moves_of_over_1_Å": ["F from -0.57 0.39 0.63 to -3.27 1.59 -0.72", "F from -3.28 1.60 -0.72 to -5.83 2.58 -0.54"]}, "starting_structure": {"about": "36 atoms at and beneath the first contact, relaxed in r²SCAN. All places are in Cartesian Å, with x and y from the aim, and z from the host's top. The line of flight crosses x = y = 0 at z = -0.82.", "cell": [[-10.136, 10.854, 0.0], [-11.321, -10.854, 0.0], [0.0, 0.0, 22.8]], "r²SCAN_gap_on_these_k-points_eV": 4.48, "atoms": ["H -0.74 -4.56 0.65", "F -0.57 0.39 0.63", "F 4.21 -1.26 0.61", "N -0.95 -3.81 0.00", "F 0.01 3.48 -0.33", "H -4.29 -0.76 -0.58", "N 0.83 -1.51 -0.68", "F -3.28 1.60 -0.72", "H -3.97 -2.93 -0.75", "Si -0.09 -0.03 -0.82", "Si 4.26 -1.42 -0.97", "H -3.44 3.72 -0.99", "Si 0.14 -3.04 -1.05", "N -4.80 -1.24 -1.32", "Si -2.01 -3.96 -1.37", "N 3.33 -2.83 -1.45", "N 0.87 1.25 -1.51", "H 3.93 2.52 -1.72", "N 3.14 -0.34 -1.73", "Si 0.15 2.81 -1.78", "N -1.55 -0.13 -1.82", "Si 2.08 -1.66 -1.86", "N 1.16 -4.24 -1.93", "Si -2.51 1.27 -2.09", "N -1.12 -2.73 -2.20", "N -1.48 2.64 -2.41", "Si 2.34 0.97 -2.44", "N 3.35 2.30 -2.53", "N 1.06 3.92 -2.77", "Si -1.52 -1.33 -3.12", "N -3.85 0.73 -3.13", "N 1.21 -1.76 -3.31", "N -3.04 -1.89 -3.71", "N 1.73 0.82 -4.09", "N -0.88 -0.31 -4.52", "Si 0.84 -0.61 -4.52"]}, "run_times": ["r²SCAN relaxation in VASP, 2 runs (190 atoms): 3,212 to 3,741 s each on 32 vCPUs (AMD EPYC, Intel Xeon).", "single points of a free atom or molecule in VASP, in several spin states (r²SCAN) (1 atoms): 28 s on 16 vCPUs (AMD EPYC).", "a leg of a r²SCAN trajectory in VASP, 14 runs (191 atoms): 6,889 to 7,893 s each on 32 vCPUs (AMD EPYC, Intel Xeon).", "r²SCAN relaxation in VASP, after an impact (191 atoms): 9,500 s on 32 vCPUs (AMD EPYC).", "single points in VASP (r²SCAN, r²SCAN+rVV10, PBEsol, RPBE), 3 runs (190 to 191 atoms): 456 to 908 s each on 32 vCPUs (AMD EPYC, Intel Xeon).", "single points of a free atom or molecule in VASP, in several spin states (r²SCAN, r²SCAN+rVV10, PBEsol, RPBE) (1 atoms): 68 s on 16 vCPUs (AMD EPYC).", "r²SCAN single point in VASP, with Bader's charges by critic2 (190 atoms): 361 s on 32 vCPUs (AMD EPYC)."]}